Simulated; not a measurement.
{"formula": "HgPbP14", "space_group": "Pnma", "property": "point defect", "of": {"defect": "As on P's site", "site": ["P", "8d", 0.1387, 0.0484, 0.1357]}, "method": {"name": "r²SCAN supercell at one k-point, searched from several starting structures in PBEsol, corrected for its size, and set against HSE06's band edges", "program": "VASP 6.6.1, with our DFT code for the band edges and the permittivity, and pydefect 0.10.1 for the correction"}, "notes": ["The band edges are HSE06's, by our DFT code, 2.0 eV apart. Aligned by the mean electrostatic potential, HSE06's valence-band top lies 0.27 eV below r²SCAN's, and its conduction-band bottom 0.19 eV above r²SCAN's, whose gap is 1.59 eV with the supercell's settings. These values leave out spin–orbit coupling, which narrows the ground state's gap by 0.03 eV. Unless it is said below, a deep level stays put while those edges move, so its depth changes by that edge's shift.", "An electron that might trap itself beside it wasn't sought. Only the nearest neighbours are listed, so longer bonds may be left out."], "caution": "Some of these results are doubtful; see the notes after them.", "structure": {"cell": {"a": 13.229, "b": 9.874, "c": 11.041}, "sites": [["Hg", "4c", 0.1851, 0.25, -0.0004], ["Pb", "4c", 0.3256, 0.25, 0.5917], ["P", "4c", 0.0279, 0.25, 0.8395], ["P", "4c", 0.0887, 0.25, 0.3936], ["P", "4c", 0.3276, 0.25, 0.8464], ["P", "4c", 0.4502, 0.25, 0.2233], ["P", "8d", 0.0249, 0.5766, 0.8472], ["P", "8d", 0.0799, 0.5784, 0.4107], ["P", "8d", 0.0598, 0.0831, 0.7128], ["P", "8d", 0.1387, 0.0484, 0.1357], ["P", "8d", 0.1788, 0.0771, 0.326]], "relaxed_in": "r²SCAN", "starting_structure": "a measured one from the Crystallography Open Database"}, "values": {"stable_charges": null, "transition_levels": null, "formation_energy_with_fermi_level_at_valence_band_top_eV": null, "formation_energy_with_fermi_level_in_mid_gap_eV": null}, "ground_state": {"method": "r²SCAN", "program": "our DFT code", "energy_above_hull_meV_per_atom": 0, "magnetic_order": "none"}, "notes_on_the_results": {"notes": ["Charges from +4 to −2 were calculated, in a supercell of 64 atoms whose images lie 9.9 Å apart. There, at one mean-value k-point, away from Γ, VASP relaxed 23 defect structures with PBEsol, and then, with r²SCAN, the best at each charge that the defect held. A relaxation stops, often at its first step in the second functional, once it is predicted to gain under 4 meV more in the first or 8 meV in the second, and that gain is counted. One that runs out of steps may have up to 50 meV left. The size correction (after Kumagai and Oba) uses a static permittivity of 11.0 to 18.9 by axis. Of three sites it is on the one that is lowest at a charge of 0, by 0.04 and 0.05 eV in PBEsol. Its other charges were started only there, and on another site its levels may differ. Of the nine sites that P has, only three were calculated.", "The defect's levels aren't settled, since at a charge of +4 and +3 the whole cell rearranged. Started from the same rearrangement, the perfect supercell gains nothing that matters in PBEsol, so the rearrangement is the defect's own, and reaches too far for this cell.", "The study goes on without counting those runs of the defect, so none of the numbers below is settled. That leaves no calculated state at a charge of +4 and +3, though one there may be stable. It may lie far lower, so any formation energy below may be far too high, and any charge beyond those that were calculated is a guess. The states that are counted give no level in the gap.", "At a charge of 0, it has 2 P at 2.32 Å and 1 Hg at 2.66 Å, where P had 2 P at 2.19 Å and 1 Hg at 2.57 Å.", "Formation energy, not settled: 0.07 eV with the Fermi level in mid-gap (0.07 eV at the valence-band top and 0.07 eV at the conduction-band bottom), under the conditions of growth that favour the defect most, with chemical potentials, counted from the elements at 0 K, of 0.00 eV for As and −0.05 eV for P, in equilibrium with elemental As, elemental Hg and solid PbAs₇ (structure by analogy).", "At a charge of +4 and +3 at least one starting structure didn't settle, or rearranged the whole cell, and is left out.", "These further numbers aren't settled. States at a charge of +4 and +3 aren't counted, since the whole cell rearranged. If they are counted, then by r²SCAN's own states, at +4, +3, +2 and 0, (+4/0) lies 0.19 eV above the valence-band top, and the uncounted state at a charge of +3 misses being stable by 0.56 eV. A carrier in a wide orbital is counted from its band edge there, and moves with it from r²SCAN to HSE06. The energy of so spread a hole depends on the cell. At its one k-point, the perfect crystal's highest filled level lies 0.13 eV below the valence-band top.", "The remaining notes are on the crystal's structure and ground state.", "The crystal's relaxation moved far from the starting structure.", "Its volume ends 6% larger than in the measured structure from which it began, which is beyond the usual error.", "Spin–orbit coupling narrows the gap in r²SCAN little, if at all. In our tests on such compounds of Pb, Bi or Po, that gap was typically 20 to 30% narrower than HSE06's, which may itself be too wide."], "on_the_method": {"known_error": "This sort of defect wasn't checked systematically, but donors' levels deeper than 0.1 eV were 0.4 eV from measured ones on average, and anion vacancies' 0.6 eV; formation energies were 0.5 eV off for Schottky and Frenkel pairs, nearly all in halides, and a like calculation of neutral oxygen vacancies was 0.8 eV off."}}, "run_times": {"this_property": ["Our DFT code, r²SCAN single point (64 atoms, 8 k-points): 16 s on 16 vCPUs (AMD EPYC).", "Our DFT code, HSE06 single point with band energies (64 atoms, 4 k-points, bands at 2 k-points): 8.0 min on 32 vCPUs (AMD EPYC).", "Our DFT code, r²SCAN single point with band energies (64 atoms, 3×3×3 k-mesh, bands at 4 k-points): 22 s on 16 vCPUs (AMD EPYC).", "Our DFT code, r²SCAN DFPT Γ-point phonons, permittivity and Born charges with their ground state (64 atoms, 18 k-points, further k-points of its own for the field's response): 14 min on 16 vCPUs (AMD EPYC).", "pydefect, finite-size charge corrections, 21 runs: 2 to 3 s each on 4 vCPUs (AMD EPYC), summing to 43 s.", "Its runs, timed or not, include those on the perfect crystal, and any on an element, but not those behind its hull of competing phases."]}}